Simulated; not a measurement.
{"formula": "LiPbGdSe3", "space_group": "C2/m", "property": "band gap", "method": {"name": "HSE06, without phonons or spin–orbit coupling, but for the values that name the coupling", "program": "dft", "known_error": "In our tests on 56 compounds of Tl, Pb or Bi, HSE06 without spin–orbit coupling missed the measured gap by 0.5 eV on average, and was usually too wide."}, "notes": ["Whether the gap is direct is judged in the zone of the magnetic cell, which is twice as large as the crystal's primitive cell and folds its bands.", "That is with the moments along c, and is only an estimate, since a magnet's band edges may be other states in the two methods.", "The remaining notes are on the crystal's structure and ground state.", "r²SCAN+rVV10 can choose the wrong magnetic order, or give one to a crystal that really has none."], "caution": "The crystal's structure or ground state is in some doubt; see the notes after the results.", "values": {"band_gap_eV": 2.03, "gap_type": "direct", "least_direct_gap_eV": 2.03, "band_gap_with_spin_orbit_eV": 1.81}, "structure": {"cell": {"a": 17.71, "b": 4.093, "c": 8.638, "beta": 104.02}, "sites": [["Li", "4i", -0.0005, 0, 0.6968], ["Pb", "4i", 0.3675, 0, 0.937], ["Gd", "4i", 0.3342, 0, 0.4096], ["Se", "2a", 0, 0, 0], ["Se", "2d", 0, 0.5, 0.5], ["Se", "4i", 0.1666, 0, 0.3553], ["Se", "4i", 0.1754, 0, 0.8232]], "relaxed_in": "r²SCAN+rVV10", "starting_structure": "a calculated one from the Open Quantum Materials Database"}, "ground_state": {"method": "r²SCAN+rVV10", "program": "dft", "energy_above_hull_meV_per_atom": 41, "band_gap_eV": 1.73, "band_gap_with_spin_orbit_eV": 1.51, "magnetic_order": "antiferromagnetic"}, "notes_on_the_results": {"notes": ["The gap with spin–orbit coupling is HSE06's, less the 0.22 eV that the coupling takes from the gap in r²SCAN+rVV10 on this structure.", "The remaining notes are on the crystal's structure and ground state.", "The ground state's band edges weren't searched for again with spin–orbit coupling, so its gap with that may be too wide."]}, "run_times": {"this_property": ["HSE06 single point with band energies (24 atoms, 15 k-points, bands at 7 k-points, spin-polarised): 72 s on 32 vCPUs (Intel Xeon).", "PBEsol+U single point (24 atoms, 12 k-points, spin-polarised): 15 s on 4 vCPUs (Intel Xeon).", "HSE06 single point (24 atoms, 15 k-points, spin-polarised): 51 s on 16 vCPUs (Intel Xeon).", "Together these used 53 vCPU-minutes."]}}